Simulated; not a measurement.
{"formula": "Ca5MnSe6", "space_group": "C2/m", "property": "band gap and magnetic moments under pressure", "method": {"name": "r²SCAN+rVV10, from cells of slightly less and more volume with the shape and atoms relaxed, at 0 K", "program": "dft", "known_error": "In our tests of r²SCAN on nine mostly stiff crystals without moments, the gap's dE/d ln V was on average 1.0 eV from the measured one and its dE/dP 7 meV per GPa, though a soft crystal's error per GPa can be many times that, and those tests say nothing of a magnet's slopes."}, "notes": ["The remaining notes are on the crystal's structure and ground state.", "Without a U, the gap in r²SCAN+rVV10 of a compound with moments on an open d shell can be several times too narrow.", "r²SCAN+rVV10 can choose the wrong magnetic order, or give one to a crystal that really has none."], "structure": {"cell": {"a": 7.141, "b": 12.372, "c": 7.139, "beta": 109.48}, "sites": [["Ca", "2a", 0, 0, 0], ["Ca", "4g", 0, 0.3321, 0], ["Ca", "4h", 0, 0.1663, 0.5], ["Mn", "2d", 0, 0.5, 0.5], ["Se", "4i", 0.2598, 0, 0.742], ["Se", "8j", 0.2421, 0.3389, 0.7432]], "relaxed_in": "r²SCAN+rVV10", "starting_structure": "a calculated one from the Alexandria database"}, "values": {"gap_slope_with_pressure_meV_per_GPa": -52.6, "gap_slope_with_log_volume_eV": 2.97, "least_direct_gap_slope_with_log_volume_eV": 3.05, "log_moment_slope_with_log_volume": 0.02, "hydrostatic_bulk_modulus_GPa": 56.5}, "ground_state": {"method": "r²SCAN+rVV10", "program": "dft", "energy_above_hull_meV_per_atom": 33, "band_gap_eV": 2.27, "magnetic_order": "antiferromagnetic"}, "notes_on_the_results": {"notes": ["With 2% less and more volume (steps of 0.02 in ln V), and the shape and atoms relaxed, in the same magnetic order, the pressure changes by +1.18 and −1.08 GPa, which is a bulk modulus of 56.5 GPa. Each 1% of volume changes a by 0.33%, b by 0.34% and c by 0.33%, and the angles too.", "The r²SCAN+rVV10 gap changes by −61 meV when squeezed and by +57 meV when stretched, so dE/d ln V is 2.97 eV and dE/dP is −52.6 meV per GPa.", "The least direct gap changes by −63 meV when squeezed and by +59 meV when stretched, so its dE/d ln V is 3.05 eV and its dE/dP is −54.0 meV per GPa.", "The integral of the spin density's size, which is 0.42 μB per atom, changes by −0.05% when squeezed and by +0.05% when stretched, so d ln m/d ln V is 0.02.", "The remaining notes are on the crystal's structure and ground state.", "The spins lie 7.1 Å or more apart and hardly couple, so they would be paramagnetic at all but the lowest temperatures."]}, "run_times": {"this_property": ["r²SCAN+rVV10 relaxation in a fixed cell, 7 runs (24 atoms, 75 k-points, spin-polarised): from 35 s (1 step) to 64 s (3 steps) on 16 vCPUs (AMD EPYC), summing to 5.8 min.", "r²SCAN+rVV10 single point with band energies, 3 runs (24 atoms, 75 k-points, bands at 28 k-points, spin-polarised): 45 to 53 s each on 16 vCPUs (AMD EPYC), summing to 2.4 min.", "Together these used 2.2 vCPU-hours."]}}